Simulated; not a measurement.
{"material": "amorphous SiO₂/largely crystalline HfO₂ with an oxide layer of Sn", "family": "dipole layers between amorphous silica and largely crystalline hafnia", "design": {"dopant": "Sn", "codopant": null, "share": 50}, "added_cations_1e14_per_cm2": {"Sn": 7.26}, "method": "Learned potentials made this structure. NEP89 quenched the two films, and PET-MAD relaxed them, and then, with every mass set to 25 u, melted the middle of the stack at 5000 K, held it at 3200 K for 4.5 ps, cooled it to 1400 K in 9 ps and then to 100 K, and relaxed it. r²SCAN at 500 eV (PAW, Γ point, dipole correction) then relaxed it for up to 12 steps, towards 0.12 eV/Å. Atoms tagged 0 stayed where the potentials put them, and those tagged 2 moved as one body. The undoped stacks' and crystalline oxides' values were calculated beforehand in the DFT code, with the same PAW files. A threshold shift is the vacuum step of a blank, which is the same stack with a layer of HfO₂, less this stack's.", "check_against_measurements": "This method missed its check: for six elements, differences between mean shifts were 0.32 V off, where 0.25 was allowed and predicting no change gives 0.44. That supports a large change's direction, and not its size. The other quantities are unchecked. No measured shift was compared for Sn.", "limits": "There is no silicon channel, gate metal or fixed charge, and the layer was put at the interface by hand. The potentials have no explicit long-range electrostatics. PET-MAD's energies favour large dipoles more than r²SCAN's do, so it probably exaggerates differences between layers. The slab's free faces can set its gap. The melt's height is fixed by an assumed volume for each oxide, which the added thickness mostly repeats.", "note": "This is one small glass. Its step scatters from glass to glass by 0.6 to 1.2 V, depending on the layer, so only the mean of many is a prediction. A state's shares are as the DFT code divides it among the atoms, and another division would give other shares.", "zero_of_the_shifts": "The blank only adds HfO₂ to HfO₂, which should shift nothing, yet its vacuum step lies 0.26 ± 0.05 V from that of the stack with no layer, for an unknown cause. So the zero of these shifts is unsure by about that much, and those from the blank were mostly more negative than the measured ones. This layer's mean shift is negative from the blank and positive from the stack with no layer, so the calculation doesn't show which way it moves a threshold.", "threshold_shift_of_all_cells_V": {"mean": -0.005, "standard_error": 0.066, "cells": 121, "mean_from_the_stack_with_no_layer": 0.246}, "r2SCAN": {"vacuum_step_hafnia_less_silica_eV": -1.187, "slab_gap_eV": 3.182, "highest_filled_state_shares": {"O": 0.96, "Si": 0.0, "Hf": 0.01, "Sn": 0.02}, "lowest_empty_state_shares": {"O": 0.6, "Si": 0.07, "Hf": 0.03, "Sn": 0.3}, "threshold_shift_V": -0.421, "largest_force_left_eV_per_angstrom": 0.095, "dopants": {"Sn": {"effective_coordination_number": 4.79, "oxygen_bond_angstrom": 2.014, "share_of_its_oxygens_on_Si": 0.42, "share_of_its_oxygens_on_Hf": 0.45}}, "Si_O_Si_bridges": 41, "oxygens_on_one_Si": 13, "O_O_bonds": 0}, "structure_from_the_learned_potentials": {"cell_angstrom": [10.5, 10.5, 29.0], "elements": "O O O Si O Si O Si O O O Si Si O Si O Si O O Si O O O Si Si O O O Si Si O Si O Si O Si O Si O Si O O Si O Si O O O O Si O O O O O O O O O O Si O Si O Si O O O O O Si O Hf Hf O Hf O O O O O O Hf O Hf Hf O Hf O Hf O O O O O Hf Hf Hf O O Hf O Hf O O O O Hf Hf O O O Hf O O O Hf O O Hf O O O Hf O O O O O O Hf O Hf O O O Hf O O Hf O O Hf O Sn O Sn O O O Sn O O O O O O O O Sn O Sn O Sn O Sn O Sn", "tags": "111010011010001111101001000000111001010101100100101101010011110010001110222112122122121111221112111212121121212122121122212221212111212212121221111111111111111111111111", "positions_angstrom": [[2.926, 5.796, 9.985], [10.498, 2.19, 15.238], [4.528, 0.209, 9.634], [3.048, 6.274, 8.341], [6.842, 2.984, 11.342], [3.704, 4.766, 5.876], [3.866, 1.414, 7.386], [2.752, 9.186, 12.602], [2.056, 7.735, 11.985], [5.513, 8.206, 5.261], [4.955, 1.382, 11.957], [8.765, 9.824, 6.194], [5.03, 0.634, 8.203], [2.208, 0.648, 5.437], [1.183, 0.968, 11.116], [2.399, 9.136, 14.149], [5.659, 7.324, 8.943], [10.144, 4.654, 13.623], [8.596, 1.501, 9.66], [8.962, 6.721, 6.385], [5.522, 5.947, 9.917], [8.94, 5.704, 7.665], [10.147, 10.12, 5.349], [4.441, 4.937, 10.517], [7.987, 1.631, 8.18], [7.657, 6.452, 5.414], [0.04, 3.918, 8.822], [5.44, 9.821, 7.312], [5.764, 9.775, 5.705], [8.961, 4.293, 8.461], [2.148, 0.134, 12.105], [8.575, 4.85, 13.973], [9.644, 9.57, 9.567], [3.611, 1.467, 5.786], [2.461, 5.691, 5.273], [8.044, 4.044, 11.252], [8.666, 0.412, 7.384], [5.384, 7.71, 15.36], [1.766, 6.825, 7.52], [0.695, 9.488, 9.032], [6.324, 6.992, 7.459], [8.031, 4.646, 9.74], [0.364, 3.857, 10.48], [6.371, 1.542, 8.253], [6.106, 6.777, 5.853], [0.714, 5.465, 10.908], [8.414, 3.063, 7.531], [5.112, 5.533, 5.45], [1.456, 0.249, 9.691], [1.471, 6.856, 5.911], [6.238, 8.478, 9.85], [1.152, 7.968, 9.631], [4.819, 0.511, 5.109], [1.396, 2.628, 10.901], [8.879, 8.308, 6.79], [4.582, 4.343, 12.089], [3.632, 4.993, 7.496], [3.628, 3.132, 5.463], [4.296, 9.032, 12.158], [7.606, 10.261, 11.385], [1.555, 6.855, 10.754], [7.828, 5.021, 12.522], [1.202, 9.896, 5.856], [1.726, 8.403, 5.376], [5.238, 2.824, 11.394], [1.096, 9.805, 7.46], [4.09, 7.516, 8.539], [7.354, 10.024, 5.377], [4.0, 8.008, 16.143], [9.548, 3.454, 11.318], [8.931, 0.188, 10.579], [10.402, 6.494, 5.643], [4.183, 9.441, 23.457], [9.44, 9.436, 23.469], [5.33, 0.688, 23.891], [3.436, 9.32, 19.849], [1.783, 4.086, 20.214], [0.403, 2.436, 22.072], [1.88, 7.706, 20.295], [5.655, 5.94, 22.072], [5.326, 4.191, 23.886], [5.001, 9.282, 18.509], [4.179, 5.938, 23.456], [8.186, 2.437, 21.886], [8.574, 9.581, 19.711], [1.521, 0.688, 22.354], [7.27, 2.58, 17.938], [0.711, 0.732, 18.389], [7.09, 5.779, 18.358], [8.488, 6.051, 19.75], [0.406, 9.438, 22.074], [8.181, 5.94, 21.885], [1.793, 0.773, 20.082], [4.64, 2.4, 18.321], [7.022, 4.036, 20.203], [1.516, 7.687, 22.35], [3.549, 2.019, 16.53], [8.416, 2.476, 19.692], [7.126, 7.786, 20.078], [2.89, 0.693, 23.829], [3.221, 2.447, 19.833], [0.083, 7.683, 23.884], [5.75, 4.191, 18.429], [5.325, 7.689, 23.887], [4.882, 0.629, 16.551], [9.635, 7.774, 20.076], [8.144, 0.689, 23.847], [5.801, 0.621, 18.4], [4.18, 2.438, 23.459], [9.579, 4.266, 19.697], [2.928, 5.935, 21.867], [1.989, 0.544, 16.594], [1.517, 4.186, 22.352], [2.934, 9.449, 21.869], [7.481, 9.877, 17.98], [5.661, 9.441, 22.077], [0.682, 7.762, 18.665], [4.364, 4.168, 20.001], [2.886, 4.19, 23.825], [9.438, 2.434, 23.468], [0.401, 5.935, 22.068], [2.052, 2.674, 18.055], [8.14, 7.689, 23.842], [6.771, 4.189, 22.368], [0.082, 4.185, 23.886], [5.256, 6.306, 14.548], [2.933, 2.436, 21.868], [4.558, 5.879, 18.175], [2.886, 7.69, 23.819], [1.083, 7.661, 16.534], [0.607, 4.263, 18.364], [9.898, 2.359, 17.936], [9.435, 5.934, 23.468], [10.159, 9.535, 18.292], [8.14, 4.188, 23.842], [8.19, 9.446, 21.886], [3.217, 5.864, 19.8], [0.087, 0.686, 23.889], [9.703, 6.369, 18.031], [6.775, 0.69, 22.371], [7.083, 0.762, 20.148], [5.66, 2.439, 22.078], [6.77, 7.69, 22.369], [4.336, 0.663, 19.967], [5.636, 10.027, 11.115], [0.208, 4.766, 16.39], [2.393, 9.116, 16.096], [7.906, 3.694, 14.911], [7.701, 0.826, 15.552], [8.443, 6.24, 14.791], [8.715, 2.357, 16.12], [4.386, 7.522, 20.118], [6.485, 7.675, 16.64], [4.58, 3.411, 9.952], [9.636, 0.828, 19.927], [2.233, 5.408, 14.411], [6.136, 8.91, 14.558], [1.758, 5.919, 18.431], [2.899, 2.923, 14.806], [4.027, 4.804, 14.809], [9.303, 8.638, 15.747], [7.556, 9.422, 15.901], [4.789, 3.831, 16.353], [9.869, 6.752, 16.006], [10.142, 0.666, 11.565], [1.005, 3.818, 14.751], [2.22, 9.2, 18.255], [5.799, 7.448, 18.537]]}, "structure_after_r2SCAN": {"cell_angstrom": [10.5, 10.5, 29.0], "elements": "O O O Si O Si O Si O O O Si Si O Si O Si O O Si O O O Si Si O O O Si Si O Si O Si O Si O Si O Si O O Si O Si O O O O Si O O O O O O O O O O Si O Si O Si O O O O O Si O Hf Hf O Hf O O O O O O Hf O Hf Hf O Hf O Hf O O O O O Hf Hf Hf O O Hf O Hf O O O O Hf Hf O O O Hf O O O Hf O O Hf O O O Hf O O O O O O Hf O Hf O O O Hf O O Hf O O Hf O Sn O Sn O O O Sn O O O O O O O O Sn O Sn O Sn O Sn O Sn", "tags": "111010011010001111101001000000111001010101100100101101010011110010001110222112122122121111221112111212121121212122121122212221212111212212121221111111111111111111111111", "positions_angstrom": [[3.006, 5.812, 10.003], [11.105, 2.49, 14.962], [4.556, 0.239, 9.656], [3.048, 6.274, 8.341], [6.965, 3.148, 11.556], [3.704, 4.766, 5.876], [3.866, 1.414, 7.386], [2.848, 9.267, 12.506], [2.158, 7.812, 11.916], [5.513, 8.206, 5.261], [5.099, 1.451, 11.965], [8.765, 9.824, 6.194], [5.03, 0.634, 8.203], [2.208, 0.648, 5.437], [1.265, 1.049, 11.052], [2.407, 9.273, 14.023], [5.674, 7.384, 8.926], [10.648, 4.871, 13.345], [8.61, 1.538, 9.657], [8.962, 6.721, 6.385], [5.6, 6.033, 9.936], [8.94, 5.704, 7.665], [10.147, 10.12, 5.349], [4.532, 5.034, 10.542], [7.987, 1.631, 8.18], [7.657, 6.452, 5.414], [0.04, 3.918, 8.822], [5.44, 9.821, 7.312], [5.764, 9.775, 5.705], [8.961, 4.293, 8.461], [2.292, 0.215, 11.968], [9.123, 5.157, 13.811], [9.687, 9.608, 9.58], [3.611, 1.467, 5.786], [2.461, 5.691, 5.273], [8.183, 4.157, 11.295], [8.666, 0.412, 7.384], [5.983, 8.077, 14.985], [1.766, 6.825, 7.52], [0.722, 9.534, 9.025], [6.324, 6.992, 7.459], [8.057, 4.645, 9.753], [0.425, 3.903, 10.451], [6.371, 1.542, 8.253], [6.106, 6.777, 5.853], [0.751, 5.538, 10.793], [8.414, 3.063, 7.531], [5.112, 5.533, 5.45], [1.472, 0.331, 9.618], [1.471, 6.856, 5.911], [6.264, 8.557, 9.8], [1.199, 8.02, 9.606], [4.819, 0.511, 5.109], [1.491, 2.705, 10.857], [8.879, 8.308, 6.79], [4.752, 4.502, 12.142], [3.632, 4.993, 7.496], [3.628, 3.132, 5.463], [4.419, 9.09, 12.185], [7.681, 10.306, 11.373], [1.598, 6.92, 10.728], [8.176, 5.255, 12.47], [1.202, 9.896, 5.856], [1.726, 8.403, 5.376], [5.383, 2.909, 11.464], [1.096, 9.805, 7.46], [4.09, 7.516, 8.539], [7.354, 10.024, 5.377], [4.601, 8.478, 15.697], [9.64, 3.47, 11.314], [9.003, 0.244, 10.58], [10.402, 6.494, 5.643], [4.891, 9.81, 23.164], [10.147, 9.806, 23.176], [6.037, 1.058, 23.598], [4.123, 9.689, 19.558], [2.483, 4.441, 19.929], [1.111, 2.806, 21.78], [2.579, 8.081, 20.011], [6.363, 6.309, 21.779], [6.033, 4.56, 23.593], [5.667, 9.644, 18.2], [4.887, 6.307, 23.164], [8.893, 2.806, 21.593], [9.24, 9.935, 19.416], [2.228, 1.058, 22.062], [7.938, 2.889, 17.646], [1.374, 1.092, 18.132], [7.752, 6.156, 18.03], [9.14, 6.378, 19.451], [1.114, 9.807, 21.781], [8.888, 6.309, 21.593], [2.488, 1.137, 19.799], [5.313, 2.779, 18.005], [7.716, 4.425, 19.884], [2.223, 8.056, 22.058], [4.2, 2.384, 16.227], [9.093, 2.832, 19.412], [7.801, 8.156, 19.765], [3.597, 1.062, 23.537], [3.912, 2.818, 19.535], [0.79, 8.052, 23.591], [6.4, 4.57, 18.092], [6.033, 8.058, 23.595], [5.559, 1.014, 16.246], [10.292, 8.111, 19.806], [8.851, 1.058, 23.555], [6.476, 0.993, 18.09], [4.888, 2.807, 23.166], [10.268, 4.611, 19.432], [3.636, 6.304, 21.575], [2.635, 0.915, 16.325], [2.224, 4.556, 22.059], [3.642, 9.818, 21.576], [8.15, 10.232, 17.668], [6.368, 9.81, 21.785], [1.332, 8.102, 18.423], [5.062, 4.544, 19.684], [3.594, 4.559, 23.532], [10.145, 2.803, 23.176], [1.108, 6.304, 21.776], [2.724, 3.037, 17.773], [8.848, 8.058, 23.55], [7.479, 4.558, 22.075], [0.79, 4.554, 23.594], [5.812, 6.657, 14.216], [3.641, 2.805, 21.575], [5.217, 6.263, 17.86], [3.594, 8.06, 23.527], [1.724, 7.968, 16.347], [1.285, 4.614, 18.095], [10.558, 2.71, 17.664], [10.142, 6.304, 23.175], [10.832, 9.891, 18.042], [8.847, 4.557, 23.549], [8.897, 9.815, 21.594], [3.906, 6.236, 19.511], [0.794, 1.055, 23.596], [10.365, 6.674, 17.771], [7.483, 1.059, 22.079], [7.767, 1.122, 19.856], [6.367, 2.808, 21.786], [7.478, 8.059, 22.076], [5.024, 1.035, 19.652], [5.728, 10.085, 11.112], [0.9, 5.108, 16.112], [2.955, 9.475, 15.868], [8.512, 4.088, 14.87], [8.385, 1.127, 15.194], [9.115, 6.606, 14.524], [9.352, 2.638, 15.889], [5.081, 7.891, 19.821], [7.057, 8.046, 16.295], [4.703, 3.49, 10.046], [10.318, 1.193, 19.652], [2.768, 5.724, 14.058], [6.808, 9.224, 14.174], [2.417, 6.27, 18.187], [3.482, 3.238, 14.505], [4.588, 5.129, 14.4], [9.939, 8.955, 15.541], [8.187, 9.738, 15.584], [5.364, 4.215, 16.003], [10.54, 7.083, 15.753], [10.235, 0.738, 11.534], [1.586, 4.122, 14.459], [2.876, 9.559, 17.983], [6.474, 7.82, 18.225]]}, "run_times": ["melt and quench of 2 cells with the learned potential PET-MAD, 64 runs (168 atoms): 2,210 to 6,397 s each on 4 vCPUs (AMD EPYC, Intel Xeon).", "r²SCAN relaxation, 126 runs (168 atoms): 108 to 1,826 s each on 16 vCPUs (AMD EPYC, Intel Xeon).", "HSE06 single point, 4 runs (168 atoms): 455 to 894 s each on 16 vCPUs (AMD EPYC, Intel Xeon)."]}